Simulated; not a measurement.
{"material": "amorphous SiO₂/largely crystalline HfO₂ with an oxide layer of 50% Li and 50% P", "family": "dipole layers between amorphous silica and largely crystalline hafnia", "design": {"dopant": "Li", "codopant": "P", "share": 50}, "added_cations_1e14_per_cm2": {"Li": 3.63, "P": 3.63}, "method": "Learned potentials made this structure. NEP89 quenched the two films, and PET-MAD relaxed them, and then, with every mass set to 25 u, melted the middle of the stack at 5000 K, held it at 3200 K for 4.5 ps, cooled it to 1400 K in 9 ps and then to 100 K, and relaxed it. r²SCAN at 500 eV (PAW, Γ point, dipole correction) then relaxed it for up to 12 steps, towards 0.12 eV/Å. Atoms tagged 0 stayed where the potentials put them, and those tagged 2 moved as one body. The undoped stacks' and crystalline oxides' values were calculated beforehand in the DFT code, with the same PAW files. A threshold shift is the vacuum step of a blank, which is the same stack with a layer of HfO₂, less this stack's. In trials with P alone, no chain of bonds joined the silica to the hafnia in 3 of 16 cells. The shift of such a cell is that of two separate faces with the oxide between them, and not of a bonded gate stack.", "check_against_measurements": "This method missed its check: for six elements, differences between mean shifts were 0.32 V off, where 0.25 was allowed and predicting no change gives 0.44. That supports a large change's direction, and not its size. The other quantities are unchecked. No measured shift was compared for Li. No measured shift was compared for P.", "limits": "There is no silicon channel, gate metal or fixed charge, and the layer was put at the interface by hand. The potentials have no explicit long-range electrostatics. PET-MAD's energies favour large dipoles more than r²SCAN's do, so it probably exaggerates differences between layers. The slab's free faces can set its gap. The melt's height is fixed by an assumed volume for each oxide, which the added thickness mostly repeats.", "note": "This is one small glass. Its step scatters from glass to glass by 0.6 to 1.2 V, depending on the layer, so only the mean of many is a prediction. A state's shares are as the DFT code divides it among the atoms, and another division would give other shares.", "zero_of_the_shifts": "The blank only adds HfO₂ to HfO₂, which should shift nothing, yet its vacuum step lies 0.26 ± 0.05 V from that of the stack with no layer, for an unknown cause. So the zero of these shifts is unsure by about that much, and those from the blank were mostly more negative than the measured ones.", "threshold_shift_of_all_cells_V": {"mean": -0.717, "standard_error": 0.1, "cells": 127, "mean_from_the_stack_with_no_layer": -0.445}, "r2SCAN": {"vacuum_step_hafnia_less_silica_eV": 0.453, "slab_gap_eV": 3.346, "highest_filled_state_shares": {"O": 0.96, "Si": 0.0, "Hf": 0.04, "P": 0.0, "Li": 0.0}, "lowest_empty_state_shares": {"O": 0.67, "Si": 0.29, "Hf": 0.0, "P": 0.0, "Li": 0.03}, "threshold_shift_V": -2.278, "largest_force_left_eV_per_angstrom": 0.11, "dopants": {"Li": {"effective_coordination_number": 2.93, "oxygen_bond_angstrom": 1.895, "share_of_its_oxygens_on_Si": 0.17, "share_of_its_oxygens_on_Hf": 0.58}, "P": {"effective_coordination_number": 3.88, "oxygen_bond_angstrom": 1.534, "share_of_its_oxygens_on_Si": 0.07, "share_of_its_oxygens_on_Hf": 0.67}}, "Si_O_Si_bridges": 45, "oxygens_on_one_Si": 5, "O_O_bonds": 0}, "structure_from_the_learned_potentials": {"cell_angstrom": [10.5, 10.5, 29.0], "elements": "O Si O O O O O O Si Si O O O Si O O O Si O O Si O O O Si Si O Si Si Si Si O O O O O O Si Si O Si O Si O O O O O Si Si O O O Si O O O Si O O Si O Si O O Si Si O O O O O Hf O O O Hf O O O O O O O O O Hf O Hf O O O O O O O Hf O O O O O Hf O Hf O O O Hf O Hf Hf Hf O O O Hf O Hf Hf O O O Hf Hf O Hf O Hf O O Hf O O O Hf O Hf Hf Hf O Hf O O O O P Li O P O O Li P Li O O Li O P O O O O", "tags": "11000011000111110101000110110001100010001001010111000100100101010110100021211122221122221212212211122111121222221212111121122122212211111212211111111111111111111111", "positions_angstrom": [[6.58, 1.116, 12.617], [0.682, 1.278, 9.349], [7.84, 9.416, 5.756], [8.157, 5.403, 7.546], [1.144, 0.239, 6.003], [3.814, 4.537, 5.744], [6.785, 0.62, 10.02], [4.046, 1.073, 12.013], [5.002, 1.686, 6.279], [2.759, 5.348, 6.706], [5.724, 2.92, 5.533], [1.51, 0.635, 13.128], [4.256, 0.089, 9.579], [4.118, 10.185, 11.169], [7.472, 4.743, 11.398], [0.512, 5.363, 15.436], [7.448, 3.324, 9.054], [8.917, 5.394, 11.478], [1.737, 1.59, 8.125], [2.837, 9.277, 11.636], [8.158, 5.497, 5.918], [0.932, 2.723, 5.805], [3.029, 6.828, 6.125], [9.518, 5.038, 9.866], [9.355, 8.479, 11.672], [9.995, 9.21, 8.809], [9.784, 8.383, 10.135], [0.466, 4.115, 10.762], [6.322, 9.556, 6.323], [4.019, 7.942, 6.741], [8.679, 4.283, 8.596], [5.478, 5.306, 9.95], [5.549, 3.674, 16.638], [1.177, 5.092, 6.605], [6.14, 9.698, 7.94], [0.122, 8.522, 5.76], [10.024, 4.386, 12.102], [4.744, 5.787, 8.603], [5.435, 4.437, 5.987], [9.903, 0.354, 8.858], [6.455, 4.033, 10.338], [5.652, 0.36, 5.662], [0.051, 3.935, 6.383], [2.106, 2.168, 15.164], [9.838, 3.474, 7.778], [5.542, 3.043, 11.209], [8.956, 8.503, 7.796], [1.267, 0.358, 10.542], [1.418, 10.068, 11.943], [5.224, 2.078, 12.537], [4.578, 7.365, 8.177], [5.369, 8.294, 5.909], [9.338, 4.465, 5.429], [6.819, 10.421, 11.522], [8.583, 6.984, 5.518], [2.973, 9.179, 6.65], [0.26, 2.65, 10.132], [1.333, 9.26, 6.607], [5.412, 1.902, 7.824], [1.784, 4.9, 10.713], [9.041, 8.372, 6.174], [5.512, 9.437, 11.573], [1.845, 1.586, 6.506], [8.135, 9.53, 11.855], [5.596, 4.886, 7.55], [1.603, 0.709, 14.743], [5.654, 0.512, 8.821], [3.397, 1.702, 6.096], [8.96, 6.917, 11.994], [3.217, 5.222, 8.289], [0.969, 8.95, 8.164], [6.674, 5.241, 5.289], [6.602, 7.695, 23.285], [8.277, 1.207, 15.985], [0.058, 5.957, 23.658], [3.026, 7.64, 17.718], [3.471, 3.417, 15.809], [7.297, 3.688, 18.925], [2.5, 9.453, 23.705], [5.305, 9.444, 23.655], [2.819, 4.198, 21.881], [0.099, 4.209, 21.695], [4.085, 10.3, 17.546], [7.024, 7.297, 14.559], [2.501, 5.947, 23.699], [8.074, 0.699, 21.894], [6.6, 0.696, 23.281], [7.746, 9.449, 23.711], [9.294, 4.04, 19.241], [0.105, 0.7, 21.698], [5.4, 6.342, 12.711], [0.05, 2.46, 23.649], [2.824, 0.698, 21.89], [0.83, 7.492, 18.961], [5.355, 7.69, 21.696], [8.077, 7.703, 21.9], [3.705, 8.726, 16.183], [0.721, 4.76, 18.649], [1.522, 2.117, 19.326], [5.348, 4.195, 21.689], [2.494, 2.452, 23.7], [2.757, 4.865, 17.157], [3.214, 0.935, 19.04], [9.268, 3.256, 17.418], [7.378, 2.532, 17.328], [0.107, 7.714, 21.705], [9.948, 0.256, 17.634], [8.071, 4.204, 21.888], [3.939, 5.947, 22.172], [7.742, 2.449, 23.7], [9.189, 5.953, 22.184], [1.351, 4.201, 23.278], [5.847, 9.656, 18.517], [5.354, 0.691, 21.694], [5.788, 8.685, 16.727], [5.304, 5.94, 23.65], [9.334, 7.69, 19.292], [2.507, 10.012, 15.3], [2.669, 7.897, 19.646], [1.157, 6.286, 17.296], [5.3, 2.448, 23.647], [3.202, 5.92, 19.906], [4.241, 9.402, 19.916], [1.357, 7.703, 23.288], [1.351, 0.702, 23.283], [7.517, 8.37, 18.51], [3.94, 9.448, 22.177], [7.746, 5.946, 23.709], [9.184, 2.453, 22.175], [8.98, 5.924, 20.05], [0.056, 9.461, 23.669], [3.935, 2.449, 22.17], [4.005, 2.58, 20.022], [6.601, 0.916, 18.287], [9.409, 9.532, 20.082], [7.674, 7.764, 16.544], [9.482, 6.961, 17.324], [6.597, 4.197, 23.277], [0.075, 0.647, 19.58], [9.193, 9.453, 22.189], [2.825, 7.7, 21.893], [2.595, 3.963, 19.027], [9.381, 2.26, 20.074], [1.781, 9.995, 19.457], [2.796, 4.914, 14.446], [2.074, 7.136, 15.535], [6.4, 4.841, 16.035], [4.359, 4.715, 13.149], [5.408, 5.441, 14.971], [1.656, 5.98, 14.539], [6.729, 5.951, 17.006], [4.739, 2.911, 13.819], [2.124, 6.453, 11.598], [5.636, 6.853, 14.079], [5.858, 3.482, 20.056], [7.626, 4.12, 15.526], [3.323, 2.482, 17.601], [9.571, 4.113, 15.759], [0.204, 9.056, 12.361], [9.386, 0.199, 16.212], [1.293, 6.491, 13.198], [8.838, 9.303, 15.893], [4.552, 7.808, 14.557], [0.033, 0.503, 15.216]]}, "structure_after_r2SCAN": {"cell_angstrom": [10.5, 10.5, 29.0], "elements": "O Si O O O O O O Si Si O O O Si O O O Si O O Si O O O Si Si O Si Si Si Si O O O O O O Si Si O Si O Si O O O O O Si Si O O O Si O O O Si O O Si O Si O O Si Si O O O O O Hf O O O Hf O O O O O O O O O Hf O Hf O O O O O O O Hf O O O O O Hf O Hf O O O Hf O Hf Hf Hf O O O Hf O Hf Hf O O O Hf Hf O Hf O Hf O O Hf O O O Hf O Hf Hf Hf O Hf O O O O P Li O P O O Li P Li O O Li O P O O O O", "tags": "11000011000111110101000110110001100010001001010111000100100101010110100021211122221122221212212211122111121222221212111121122122212211111212211111111111111111111111", "positions_angstrom": [[6.784, 1.142, 12.543], [0.7, 1.243, 9.357], [7.84, 9.416, 5.756], [8.157, 5.403, 7.546], [1.144, 0.239, 6.003], [3.814, 4.537, 5.744], [6.898, 0.616, 9.962], [4.225, 1.046, 12.102], [5.002, 1.686, 6.279], [2.759, 5.348, 6.706], [5.724, 2.92, 5.533], [1.698, 0.659, 13.024], [4.336, 0.14, 9.627], [4.257, 10.19, 11.211], [7.528, 4.721, 11.377], [0.903, 5.352, 15.302], [7.448, 3.324, 9.054], [8.969, 5.379, 11.482], [1.737, 1.59, 8.125], [2.974, 9.275, 11.606], [8.158, 5.497, 5.918], [0.932, 2.723, 5.805], [3.029, 6.828, 6.125], [9.54, 5.013, 9.855], [9.478, 8.458, 11.668], [9.995, 9.21, 8.809], [9.853, 8.349, 10.116], [0.48, 4.055, 10.733], [6.322, 9.556, 6.323], [4.019, 7.942, 6.741], [8.679, 4.283, 8.596], [5.491, 5.31, 9.943], [5.988, 3.723, 16.411], [1.177, 5.092, 6.605], [6.14, 9.698, 7.94], [0.122, 8.522, 5.76], [10.086, 4.372, 12.087], [4.744, 5.787, 8.603], [5.435, 4.437, 5.987], [9.903, 0.354, 8.858], [6.486, 4.046, 10.325], [5.652, 0.36, 5.662], [0.051, 3.935, 6.383], [2.471, 2.216, 15.002], [9.838, 3.474, 7.778], [5.592, 3.026, 11.16], [8.956, 8.503, 7.796], [1.336, 0.288, 10.482], [1.545, 10.043, 11.906], [5.418, 2.074, 12.518], [4.578, 7.365, 8.177], [5.369, 8.294, 5.909], [9.338, 4.465, 5.429], [6.972, 10.426, 11.473], [8.583, 6.984, 5.518], [2.973, 9.179, 6.65], [0.22, 2.578, 10.155], [1.333, 9.26, 6.607], [5.412, 1.902, 7.824], [1.816, 4.784, 10.579], [9.041, 8.372, 6.174], [5.668, 9.445, 11.538], [1.845, 1.586, 6.506], [8.279, 9.538, 11.806], [5.596, 4.886, 7.55], [1.937, 0.758, 14.629], [5.707, 0.528, 8.828], [3.397, 1.702, 6.096], [9.06, 6.9, 11.978], [3.217, 5.222, 8.289], [0.969, 8.95, 8.164], [6.674, 5.241, 5.289], [7.172, 7.694, 23.103], [8.588, 1.222, 15.814], [0.628, 5.955, 23.476], [3.418, 7.674, 17.546], [3.857, 3.445, 15.666], [7.711, 3.688, 18.772], [3.07, 9.451, 23.524], [5.875, 9.443, 23.473], [3.389, 4.196, 21.7], [0.669, 4.207, 21.513], [4.513, 10.324, 17.37], [7.413, 7.398, 14.381], [3.071, 5.945, 23.518], [8.644, 0.697, 21.712], [7.17, 0.694, 23.1], [8.316, 9.448, 23.529], [9.714, 4.048, 19.034], [0.675, 0.698, 21.516], [5.787, 6.46, 12.546], [0.621, 2.458, 23.467], [3.394, 0.696, 21.708], [1.25, 7.483, 18.796], [5.925, 7.688, 21.515], [8.647, 7.701, 21.719], [4.1, 8.79, 16.049], [1.157, 4.739, 18.446], [2.004, 2.118, 19.148], [5.918, 4.193, 21.507], [3.064, 2.45, 23.518], [3.201, 4.894, 16.994], [3.679, 0.96, 18.892], [9.617, 3.302, 17.193], [7.726, 2.561, 17.171], [0.677, 7.712, 21.524], [10.253, 0.308, 17.508], [8.641, 4.202, 21.706], [4.509, 5.945, 21.99], [8.312, 2.447, 23.518], [9.759, 5.951, 22.003], [1.921, 4.2, 23.096], [6.275, 9.662, 18.354], [5.924, 0.69, 21.512], [6.186, 8.672, 16.581], [5.874, 5.939, 23.468], [9.756, 7.696, 19.122], [2.86, 10.058, 15.148], [3.074, 7.915, 19.496], [1.586, 6.305, 17.145], [5.87, 2.446, 23.465], [3.619, 5.924, 19.701], [4.705, 9.384, 19.739], [1.927, 7.701, 23.106], [1.921, 0.7, 23.101], [7.949, 8.407, 18.339], [4.51, 9.446, 21.995], [8.317, 5.944, 23.527], [9.754, 2.451, 21.993], [9.478, 5.918, 19.87], [0.626, 9.459, 23.487], [4.505, 2.447, 21.989], [4.491, 2.603, 19.834], [6.988, 0.944, 18.129], [9.926, 9.524, 19.91], [8.096, 7.791, 16.39], [9.894, 6.999, 17.149], [7.167, 4.195, 23.095], [0.543, 0.652, 19.407], [9.763, 9.451, 22.007], [3.395, 7.699, 21.711], [3.042, 3.991, 18.864], [9.887, 2.285, 19.877], [2.242, 9.998, 19.247], [3.166, 4.951, 14.246], [2.448, 7.15, 15.346], [6.83, 4.88, 15.773], [4.779, 4.81, 13.136], [5.782, 5.547, 14.794], [2.008, 5.987, 14.383], [7.208, 5.944, 16.777], [5.058, 2.953, 13.797], [2.287, 6.288, 11.445], [6.02, 6.973, 13.915], [6.295, 3.442, 19.88], [8.014, 4.185, 15.162], [3.795, 2.487, 17.42], [9.962, 4.085, 15.518], [0.335, 9.034, 12.331], [9.721, 0.249, 16.08], [1.562, 6.482, 13.056], [9.232, 9.341, 15.719], [4.939, 7.93, 14.376], [0.388, 0.608, 15.14]]}, "run_times": ["melt and quench of 2 cells with the learned potential PET-MAD, 64 runs (164 atoms): 2,331 to 5,961 s each on 4 vCPUs (AMD EPYC, Intel Xeon).", "r²SCAN relaxation, 128 runs (164 atoms): 110 to 1,378 s each on 16 vCPUs (AMD EPYC, Intel Xeon).", "HSE06 single point, 4 runs (164 atoms): 411 to 694 s each on 16 vCPUs (AMD EPYC, Intel Xeon)."]}